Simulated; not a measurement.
{"material": "amorphous SiO₂/largely crystalline HfO₂ with an oxide layer of 50% Lu and 50% Sr", "family": "dipole layers between amorphous silica and largely crystalline hafnia", "design": {"dopant": "Sr", "codopant": "Lu", "share": 50}, "added_cations_1e14_per_cm2": {"Lu": 3.63, "Sr": 3.63}, "method": "Learned potentials made this structure. NEP89 quenched the two films, and PET-MAD relaxed them, and then, with every mass set to 25 u, melted the middle of the stack at 5000 K, held it at 3200 K for 4.5 ps, cooled it to 1400 K in 9 ps and then to 100 K, and relaxed it. r²SCAN at 500 eV (PAW, Γ point, dipole correction) then relaxed it for up to 12 steps, towards 0.12 eV/Å. Atoms tagged 0 stayed where the potentials put them, and those tagged 2 moved as one body. The undoped stacks' and crystalline oxides' values were calculated beforehand in the DFT code, with the same PAW files. A threshold shift is the vacuum step of a blank, which is the same stack with a layer of HfO₂, less this stack's.", "check_against_measurements": "This method missed its check: for six elements, differences between mean shifts were 0.32 V off, where 0.25 was allowed and predicting no change gives 0.44. That supports a large change's direction, and not its size. The other quantities are unchecked. No measured shift was compared for Lu. Measured with Sr alone, in other stacks: the most negative of five caps of unknown dose (Kirsch et al., Applied Physics Letters, 2008), whose shifts were 0.25 to 0.6 V in size (Sivasubramani et al., VLSI Symposium 2007).", "limits": "There is no silicon channel, gate metal or fixed charge, and the layer was put at the interface by hand. The potentials have no explicit long-range electrostatics. PET-MAD's energies favour large dipoles more than r²SCAN's do, so it probably exaggerates differences between layers. The slab's free faces can set its gap. The melt's height is fixed by an assumed volume for each oxide, which the added thickness mostly repeats.", "note": "This is one small glass. Its step scatters from glass to glass by 0.6 to 1.2 V, depending on the layer, so only the mean of many is a prediction. A state's shares are as the DFT code divides it among the atoms, and another division would give other shares.", "zero_of_the_shifts": "The blank only adds HfO₂ to HfO₂, which should shift nothing, yet its vacuum step lies 0.26 ± 0.05 V from that of the stack with no layer, for an unknown cause. So the zero of these shifts is unsure by about that much, and those from the blank were mostly more negative than the measured ones.", "threshold_shift_of_all_cells_V": {"mean": -0.801, "standard_error": 0.08, "cells": 128, "mean_from_the_stack_with_no_layer": -0.537}, "r2SCAN": {"vacuum_step_hafnia_less_silica_eV": -0.093, "slab_gap_eV": 4.127, "highest_filled_state_shares": {"Si": 0.0, "O": 0.96, "Hf": 0.04, "Lu": 0.0, "Sr": 0.0}, "lowest_empty_state_shares": {"Si": 0.24, "O": 0.67, "Hf": 0.01, "Lu": 0.02, "Sr": 0.06}, "threshold_shift_V": -1.434, "largest_force_left_eV_per_angstrom": 0.138, "dopants": {"Lu": {"effective_coordination_number": 5.48, "oxygen_bond_angstrom": 2.237, "share_of_its_oxygens_on_Si": 0.67, "share_of_its_oxygens_on_Hf": 0.39}, "Sr": {"effective_coordination_number": 5.38, "oxygen_bond_angstrom": 2.543, "share_of_its_oxygens_on_Si": 0.42, "share_of_its_oxygens_on_Hf": 0.62}}, "Si_O_Si_bridges": 40, "oxygens_on_one_Si": 16, "O_O_bonds": 0}, "structure_from_the_learned_potentials": {"cell_angstrom": [10.5, 10.5, 29.0], "elements": "Si Si O O Si O Si O Si Si O O O O O O Si O O Si O O Si O O O O O Si O O O O Si O O Si Si O O Si O Si Si O O Si Si O O O O O O Si O O O O O O O Si O O Si O Si Si O O Si O O O Hf Hf O Hf Hf O Hf Hf O O O O O O Hf O O O O O O O O O Hf Hf O O O Hf Hf O O O Hf O O O O Hf O Hf O O Hf Hf O Hf Hf Hf Hf O O O O O Hf O Hf O O O O O Hf O O O Hf Lu Sr O O O Lu O O O O Sr Lu O O Sr O Sr Lu", "tags": "101011110001111000100001101100000001100111100011101010011100011000010001112212221112122122111221222121121112122221211122121121211122221121211122111111111111111111", "positions_angstrom": [[2.059, 4.468, 13.316], [3.743, 7.962, 6.153], [9.478, 2.86, 15.75], [6.683, 7.696, 8.048], [7.485, 8.576, 10.642], [1.085, 7.572, 9.552], [4.046, 0.212, 12.367], [2.679, 5.584, 9.156], [7.82, 4.75, 7.206], [2.595, 2.684, 7.482], [5.491, 1.182, 6.319], [7.881, 7.377, 14.47], [6.066, 5.249, 12.408], [8.142, 3.502, 11.872], [4.965, 0.954, 13.479], [7.615, 5.301, 8.724], [2.109, 6.927, 8.462], [10.08, 1.79, 8.318], [6.77, 7.061, 10.382], [6.416, 6.373, 8.932], [4.412, 10.348, 8.281], [3.906, 3.559, 7.801], [4.159, 0.345, 6.745], [2.498, 0.742, 12.499], [6.656, 9.684, 9.792], [9.396, 4.462, 7.042], [0.977, 4.589, 12.116], [4.644, 0.551, 10.846], [6.806, 7.455, 6.436], [1.114, 6.364, 7.33], [6.284, 1.548, 8.816], [2.072, 2.208, 8.918], [2.573, 7.153, 5.3], [4.028, 4.717, 8.922], [5.128, 5.672, 8.269], [1.511, 3.386, 14.376], [10.415, 8.726, 9.386], [6.64, 1.864, 7.25], [7.368, 5.939, 6.18], [3.942, 6.623, 12.046], [1.016, 0.162, 12.062], [2.167, 5.899, 14.162], [5.626, 0.347, 14.864], [9.496, 8.738, 6.508], [3.752, 9.564, 5.853], [1.523, 3.654, 6.809], [7.467, 4.538, 12.871], [0.77, 1.236, 9.309], [4.571, 4.413, 10.414], [0.493, 5.216, 5.113], [7.332, 8.808, 12.201], [6.892, 3.44, 6.973], [3.58, 4.111, 12.802], [9.544, 8.254, 8.069], [1.056, 6.641, 5.738], [9.144, 8.574, 10.421], [0.704, 10.113, 9.04], [0.534, 1.318, 10.905], [3.296, 7.754, 7.717], [2.926, 1.389, 6.592], [8.011, 1.134, 6.853], [6.388, 9.46, 14.549], [4.489, 5.111, 11.92], [10.473, 7.84, 5.556], [5.292, 7.533, 5.82], [9.605, 1.288, 6.824], [10.063, 10.273, 6.443], [5.479, 0.274, 9.487], [0.107, 3.94, 6.105], [7.954, 8.522, 5.966], [10.096, 2.412, 5.716], [9.275, 6.588, 14.146], [0.724, 2.374, 20.267], [6.863, 4.13, 17.569], [1.807, 4.113, 22.07], [8.526, 0.612, 23.452], [7.606, 3.027, 16.001], [4.525, 7.617, 21.877], [3.28, 0.614, 23.462], [5.94, 2.363, 22.352], [6.854, 7.637, 18.636], [10.429, 9.352, 17.436], [1.547, 0.742, 19.364], [9.777, 4.116, 21.866], [9.94, 0.404, 18.673], [9.776, 0.614, 21.87], [4.576, 2.367, 23.828], [5.095, 6.411, 14.894], [4.525, 0.617, 21.874], [0.693, 5.864, 22.352], [3.272, 1.701, 19.256], [8.464, 5.415, 19.728], [4.481, 0.155, 16.002], [9.774, 7.615, 21.867], [1.806, 7.616, 22.072], [8.34, 9.37, 20.495], [9.824, 2.366, 23.826], [7.384, 9.365, 23.876], [7.383, 5.86, 23.881], [3.231, 9.4, 16.851], [5.94, 9.364, 22.354], [6.751, 1.398, 15.382], [8.716, 5.665, 12.869], [2.133, 2.364, 23.887], [1.419, 7.507, 19.491], [8.363, 0.689, 19.847], [0.699, 5.754, 20.235], [2.134, 9.364, 23.886], [1.202, 9.402, 20.206], [3.278, 7.614, 23.464], [7.055, 0.614, 22.06], [4.526, 4.121, 21.876], [1.805, 0.614, 22.074], [5.66, 9.332, 20.362], [0.693, 2.363, 22.355], [5.759, 2.525, 20.254], [8.316, 7.526, 19.931], [5.785, 5.794, 20.169], [9.825, 9.36, 23.826], [8.529, 7.61, 23.453], [10.018, 4.06, 19.731], [7.382, 2.361, 23.875], [4.982, 0.629, 19.662], [4.914, 7.724, 19.354], [0.692, 9.363, 22.355], [3.391, 6.494, 15.821], [7.056, 4.114, 22.062], [4.422, 7.648, 17.279], [2.754, 8.342, 15.118], [1.597, 8.036, 17.549], [7.052, 7.612, 22.068], [3.278, 4.114, 23.463], [9.824, 5.861, 23.823], [8.528, 4.111, 23.451], [3.184, 6.698, 19.55], [10.291, 7.707, 13.56], [4.575, 5.864, 23.838], [6.755, 0.656, 18.729], [2.132, 5.864, 23.883], [6.838, 4.138, 19.572], [9.847, 7.821, 18.702], [8.429, 2.786, 19.767], [4.577, 9.366, 23.832], [5.938, 5.861, 22.359], [2.199, 7.846, 13.016], [6.918, 6.59, 16.482], [10.314, 0.262, 13.148], [9.343, 9.46, 15.924], [4.077, 9.117, 12.67], [0.692, 4.336, 16.109], [2.694, 5.009, 16.879], [3.762, 9.602, 18.839], [1.234, 9.159, 11.584], [0.522, 3.891, 18.125], [2.885, 4.222, 19.304], [8.741, 9.359, 13.932], [9.746, 5.745, 15.422], [1.623, 0.122, 17.395], [9.74, 5.232, 10.714], [7.253, 4.133, 14.428], [10.008, 2.636, 13.276], [5.723, 7.743, 13.315]]}, "structure_after_r2SCAN": {"cell_angstrom": [10.5, 10.5, 29.0], "elements": "Si Si O O Si O Si O Si Si O O O O O O Si O O Si O O Si O O O O O Si O O O O Si O O Si Si O O Si O Si Si O O Si Si O O O O O O Si O O O O O O O Si O O Si O Si Si O O Si O O O Hf Hf O Hf Hf O Hf Hf O O O O O O Hf O O O O O O O O O Hf Hf O O O Hf Hf O O O Hf O O O O Hf O Hf O O Hf Hf O Hf Hf Hf Hf O O O O O Hf O Hf O O O O O Hf O O O Hf Lu Sr O O O Lu O O O O Sr Lu O O Sr O Sr Lu", "tags": "101011110001111000100001101100000001100111100011101010011100011000010001112212221112122122111221222121121112122221211122121121211122221121211122111111111111111111", "positions_angstrom": [[1.999, 4.309, 13.224], [3.743, 7.962, 6.153], [9.291, 2.812, 15.844], [6.683, 7.696, 8.048], [7.44, 8.62, 10.566], [1.09, 7.55, 9.542], [3.975, 0.094, 12.275], [2.684, 5.582, 9.149], [7.82, 4.75, 7.206], [2.595, 2.684, 7.482], [5.491, 1.182, 6.319], [7.809, 7.197, 14.067], [6.035, 5.092, 12.259], [8.09, 3.309, 11.482], [4.893, 0.793, 13.403], [7.615, 5.301, 8.724], [2.109, 6.927, 8.462], [10.08, 1.79, 8.318], [6.694, 7.097, 10.386], [6.416, 6.373, 8.932], [4.412, 10.348, 8.281], [3.906, 3.559, 7.801], [4.159, 0.345, 6.745], [2.417, 0.604, 12.417], [6.635, 9.693, 9.677], [9.396, 4.462, 7.042], [0.952, 4.354, 11.999], [4.605, 0.531, 10.805], [6.806, 7.455, 6.436], [1.114, 6.364, 7.33], [6.284, 1.548, 8.816], [2.072, 2.208, 8.918], [2.573, 7.153, 5.3], [4.028, 4.717, 8.922], [5.128, 5.672, 8.269], [1.434, 3.267, 14.32], [10.442, 8.741, 9.459], [6.64, 1.864, 7.25], [7.368, 5.939, 6.18], [3.906, 6.467, 11.92], [0.908, 0.152, 11.976], [2.11, 5.8, 13.958], [5.504, 0.21, 14.817], [9.496, 8.738, 6.508], [3.752, 9.564, 5.853], [1.523, 3.654, 6.809], [7.462, 4.336, 12.525], [0.784, 1.202, 9.271], [4.519, 4.248, 10.367], [0.493, 5.216, 5.113], [7.194, 8.948, 12.099], [6.892, 3.44, 6.973], [3.547, 3.957, 12.769], [9.544, 8.254, 8.069], [1.056, 6.641, 5.738], [9.073, 8.656, 10.384], [0.738, 10.107, 8.945], [0.462, 1.324, 10.846], [3.296, 7.754, 7.717], [2.926, 1.389, 6.592], [8.011, 1.134, 6.853], [6.213, 9.274, 14.532], [4.436, 4.946, 11.861], [10.473, 7.84, 5.556], [5.292, 7.533, 5.82], [9.605, 1.288, 6.824], [10.063, 10.273, 6.443], [5.465, 0.286, 9.468], [0.107, 3.94, 6.105], [7.954, 8.522, 5.966], [10.096, 2.412, 5.716], [9.205, 6.405, 13.78], [0.33, 2.444, 20.089], [6.588, 4.101, 17.344], [1.439, 4.224, 21.884], [8.159, 0.723, 23.265], [7.401, 3.0, 15.847], [4.158, 7.729, 21.69], [2.912, 0.725, 23.275], [5.573, 2.475, 22.165], [6.529, 7.761, 18.553], [10.097, 9.401, 17.258], [1.154, 0.855, 19.14], [9.41, 4.227, 21.679], [9.563, 0.48, 18.435], [9.409, 0.726, 21.683], [4.208, 2.478, 23.641], [5.039, 6.445, 14.74], [4.158, 0.729, 21.687], [0.326, 5.975, 22.165], [2.898, 1.766, 19.054], [8.118, 5.516, 19.51], [4.287, 0.06, 15.881], [9.407, 7.726, 21.68], [1.438, 7.727, 21.885], [7.984, 9.49, 20.349], [9.456, 2.478, 23.639], [7.016, 9.476, 23.689], [7.016, 5.971, 23.694], [2.896, 9.411, 16.673], [5.573, 9.475, 22.167], [6.615, 1.273, 15.348], [8.709, 5.466, 12.492], [1.766, 2.476, 23.7], [1.087, 7.612, 19.335], [8.018, 0.795, 19.651], [0.314, 5.901, 20.078], [1.767, 9.476, 23.7], [0.851, 9.528, 20.001], [2.911, 7.725, 23.277], [6.688, 0.725, 21.874], [4.158, 4.233, 21.69], [1.438, 0.725, 21.887], [5.291, 9.446, 20.185], [0.325, 2.475, 22.169], [5.387, 2.64, 20.046], [8.007, 7.631, 19.817], [5.409, 5.859, 19.968], [9.457, 9.472, 23.64], [8.162, 7.722, 23.266], [9.688, 4.178, 19.563], [7.015, 2.473, 23.688], [4.624, 0.726, 19.461], [4.582, 7.807, 19.208], [0.324, 9.474, 22.168], [3.311, 6.467, 15.636], [6.688, 4.225, 21.875], [4.142, 7.702, 17.104], [2.52, 8.264, 14.929], [1.25, 8.114, 17.387], [6.685, 7.723, 21.881], [2.911, 4.225, 23.276], [9.457, 5.973, 23.636], [8.161, 4.223, 23.264], [2.837, 6.798, 19.377], [10.22, 7.587, 13.28], [4.208, 5.976, 23.651], [6.411, 0.739, 18.544], [1.765, 5.976, 23.696], [6.511, 4.228, 19.317], [9.504, 7.94, 18.551], [8.092, 2.889, 19.592], [4.21, 9.478, 23.646], [5.571, 5.973, 22.172], [2.06, 7.733, 12.851], [6.735, 7.509, 16.232], [10.253, 0.234, 13.107], [8.954, 9.212, 15.764], [3.958, 8.986, 12.464], [0.603, 4.286, 16.023], [2.581, 5.018, 16.709], [3.44, 9.655, 18.625], [0.988, 9.171, 11.36], [0.355, 4.057, 18.055], [2.711, 4.311, 19.238], [8.705, 9.216, 13.691], [9.733, 5.54, 15.005], [1.285, 0.172, 17.164], [9.819, 4.645, 10.404], [7.382, 3.756, 14.027], [9.805, 2.61, 13.384], [5.643, 7.596, 13.043]]}, "run_times": ["melt and quench of 2 cells with the learned potential PET-MAD, 64 runs (162 atoms): 1,963 to 6,374 s each on 4 vCPUs (AMD EPYC, Intel Xeon).", "r²SCAN relaxation, 128 runs (162 atoms): 132 to 959 s each on 16 vCPUs (AMD EPYC, Intel Xeon).", "HSE06 single point, 4 runs (162 atoms): 443 to 1,154 s each on 16 vCPUs (AMD EPYC, Intel Xeon)."]}